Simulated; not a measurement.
{"formula": "LiTlCdSe3", "space_group": "Cm", "property": "orbital make-up of the electronic states", "method": {"name": "r²SCAN+rVV10, with Löwdin's projections of the states", "program": "our DFT code", "known_error": "In our tests on 61 crystals, our DFT code and VASP agreed within 0.05 eV on a centre and 1 point on a share nine times in ten, but another choice of orbitals often changes a share by 10 to 60% of itself, and typically moves a centre by 0.1 eV, or by 0.3 for an early metal's d and 0.7 for a metal's p."}, "notes": ["Our DFT code projects the states on free atoms' orbitals, made orthogonal by Löwdin's method, and our own script averages over energy, so counts and shares are approximate.", "A shell's centre is the mean energy of the middle 80% of its filled states, over all its element's atoms, and its marks are the means around their 10% and 90% points. Its count includes its share of the bonds, so a formally empty shell has one too.", "In our tests against measurement (in arXiv:1505.05245 and arXiv:2007.11150), r²SCAN put the d states of Zn and Cd 1.6 to 3.2 eV too high.", "Energies are from the valence-band top, and states are counted down to −17 eV. A shell may have gaps between its marks, so its centre is a mean and needn't be a level. Weight in a distant band can pull a mark far out, and the centre too.", "The shares of the highest filled and the lowest empty state are means over any states that are degenerate with them. Those within 0.3 eV can differ, since a flatter band nearby can outweigh that state.", "The rest of the states lies in shells that aren't named, such as most elements' outer s, or in no orbital, as between the atoms. At the lowest empty state it is so large that the named shells are a poor description. Most metals' empty p shells aren't projected on, so their neighbours' counts and shares take in part of that weight.", "These states are calculated without spin–orbit coupling, which would split Se 4p and Tl 6p.", "The remaining notes are on the crystal's structure and ground state.", "Without spin–orbit coupling, a narrow gap in r²SCAN+rVV10 of a compound of Sb, Te, Hg or Tl can be too wide as well as too narrow.", "With spin–orbit coupling a gap in r²SCAN+rVV10 is usually too narrow, so it needn't be nearer the real one than the gap without."], "values": {"filled_shells": {"Tl 6s": {"electrons_per_atom": 1.2, "centre_eV": -6.12, "lower_mark_eV": -11.4, "upper_mark_eV": -4.9}, "Tl 6p": {"electrons_per_atom": 1.5, "centre_eV": null, "lower_mark_eV": null, "upper_mark_eV": -1.3}, "Cd 4d": {"electrons_per_atom": 10.0, "centre_eV": -7.71, "lower_mark_eV": -7.9, "upper_mark_eV": -7.5}, "Se 4p": {"electrons_per_atom": 4.8, "centre_eV": -1.71, "lower_mark_eV": -4.3, "upper_mark_eV": -0.6}}, "shares_within_0.3_eV_of_the_valence_band_top_percent": {"Se 4p": 94, "Cd 4d": 2, "Tl 6p": 1, "the rest": 3}, "shares_within_0.3_eV_of_the_conduction_band_bottom_percent": {"Se 4p": 41, "Tl 6s": 21, "Tl 6p": 3, "the rest": 35}, "shares_of_the_highest_filled_state_percent": {"Se 4p": 96, "Cd 4d": 2, "the rest": 2}, "shares_of_the_lowest_empty_state_percent": {"Se 4p": 33, "Tl 6s": 21, "Tl 6p": 2, "the rest": 43}}, "structure": {"cell": {"a": 14.129, "b": 4.281, "c": 5.962, "beta": 114.91}, "sites": [["Li", "2a", 0, 0, 0], ["Tl", "2a", 0.3367, 0, 0.3673], ["Cd", "2a", 0.6609, 0, 0.6781], ["Se", "2a", 0.1579, 0, 0.4131], ["Se", "2a", 0.5009, 0, 0.79], ["Se", "2a", 0.8383, 0, 0.0902]], "relaxed_in": "r²SCAN+rVV10", "starting_structure": "a calculated one, made by putting other elements into a structure from the Materials Project or the Crystallography Open Database and relaxing it with the learned potential PET-OMat"}, "ground_state": {"method": "r²SCAN+rVV10", "program": "our DFT code", "energy_above_hull_meV_per_atom": 5, "magnetic_order": "none"}, "notes_on_the_results": {"notes": ["Part of Tl 6p lies far down, among the s bands, which pull its lower mark down to −12.7 eV, and can pull its centre too, which comes out at −4.61 eV, so neither is given as a value."]}, "run_times": {"this_property": ["Our DFT code, r²SCAN+rVV10 single point with density of states (6 atoms, 294 k-points, 1,960-point k-mesh for the density of states): 26 s on 16 vCPUs (AMD EPYC)."]}}